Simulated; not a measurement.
{"material": "amorphous Sn₀.₅Ti₀.₅O₁.₄₅N₀.₃₆ on GaN", "family": "amorphous insulators on GaN and silicon carbide", "design": {"channel": "GaN", "host": "Ti", "guest": "Sn", "share": 0.5, "nitrogen": 0.2}, "what": "one cell of amorphous Sn₀.₅Ti₀.₅O₁.₄₅N₀.₃₆", "formula": "Sn19Ti19N14O55", "method": "Quenched from the melt with the learned potential PET-MAD, which also gave the vibrations, and relaxed with its cell in r²SCAN (our DFT code). The gap with vibrations is from one snapshot, so its difference from the gap at rest is noisy. A gap is at Γ. It passes over one filled level for every 20 anions, and up to as many empty ones that are spread over fewer than ten atoms. The optical permittivity is from r²SCAN in VASP.", "check_against_measurements": {"summary": "Barriers for holes were compared with 18 photoemission values from three groups, mostly of simple oxides on GaN. A change of insulator within one group's values was 0.63 eV off, against 1.03 eV for predicting no change, but among the metal oxides alone it was hardly better than predicting no change. Barriers for electrons failed the same check (1.6 eV off, no better than no change), and oxynitrides, the interface's own dipole and the other properties are unchecked.", "properties": {"barrier for holes": {"bar": "missed, with an error in a change of 0.63 eV, where 0.5 was allowed and predicting no change gives 1.03", "least_change_taken_as_resolved": "0.65 eV"}}, "failed": {"barrier for electrons": "an error in a change of 1.63 eV, against a bar of 0.50 and 1.60 for predicting no change"}}, "known_limit": "Against 12 measured cases on GaN and SiC, ten of this method's conduction edges were within about 0.8 eV, as often high as low. MgO's was about 3 eV too low, and that of an oxide of Al and Ti 1.5 eV too high. So a change in the barrier for electrons between insulators was no better than predicting none.", "caveats": ["By our own rule, a cell is partly crystallised if its cations' strongest Bragg peak is over half a perfect crystal's. Glassy ones have 0.15 to 0.4 of it, and some lie between.", "The hybrid's gaps of these glasses can miss those of real films by about 2 eV either way. Silica's is 9.9 eV against a measured 8.9 (Afanas'ev and Stesmans, 2000), and MgO's barriers on GaN are 2.3 eV for holes and 0.1 for electrons, against a measured 1.2 and 2.8 (Supardan and colleagues, 2019)."], "quench_ps": 14.4, "partly_crystallised": false, "density_g_cm3": 4.558, "optical_permittivity_zz": 4.828, "gap_ev": {"r2scan": 2.336, "hse06": 3.174, "dielectric_dependent_pbe0": 3.585, "dielectric_dependent_pbe0_with_vibrations": 3.5}, "cations": {"Sn": {"anions_around": 4.842, "median_bond_angstrom": 2.073}, "Ti": {"anions_around": 5.263, "median_bond_angstrom": 1.944}}, "largest_force_left_ev_angstrom": 1.197, "structure_from_learned_potential": {"lattice_angstrom": [[11.618, 0.0, 0.0], [0.0, 11.618, 0.0], [0.0, 0.0, 11.618]], "sites_fractional": [["Ti", 0.8566, 0.2483, 0.6232], ["Sn", 0.8563, 0.088, 0.0576], ["Ti", 0.7545, 0.4583, 0.7258], ["O", 0.7879, 0.6064, 0.7124], ["Sn", 0.1266, 0.8515, 0.6991], ["O", 0.2032, 0.6915, 0.2772], ["Sn", 0.0142, 0.9339, 0.4599], ["Ti", 0.4778, 0.5056, 0.7215], ["O", 0.1203, 0.4918, 0.6888], ["N", 0.7167, 0.7642, 0.2692], ["O", 0.0909, 0.6046, 0.0023], ["Ti", 0.8392, 0.3398, 0.936], ["O", 0.419, 0.6397, 0.6622], ["O", 0.9529, 0.8641, 0.6115], ["O", 0.6837, 0.7826, 0.5374], ["O", 0.2666, 0.5562, 0.4202], ["O", 0.7405, 0.113, 0.2487], ["N", 0.1841, 0.7617, 0.5429], ["Sn", 0.6509, 0.5777, 0.2716], ["Ti", 0.1369, 0.6586, 0.4272], ["Sn", 0.1218, 0.3098, 0.0454], ["Sn", 0.2549, 0.9702, 0.9675], ["O", 0.4712, 0.5382, 0.2864], ["O", 0.4331, 0.7224, 0.4231], ["Ti", 0.7369, 0.9672, 0.2914], ["N", 0.3907, 0.3703, 0.0624], ["O", 0.797, 0.9367, 0.1275], ["Sn", 0.7289, 0.7772, 0.0941], ["Ti", 0.7976, 0.9961, 0.7523], ["O", 0.686, 0.5046, 0.4253], ["O", 0.5582, 0.297, 0.3909], ["Ti", 0.6132, 0.9184, 0.5309], ["N", 0.5085, 0.2151, 0.1922], ["N", 0.7574, 0.2274, 0.0286], ["O", 0.2261, 0.1543, 0.0083], ["O", 0.4643, 0.9119, 0.5689], ["Ti", 0.9229, 0.575, 0.0213], ["O", 0.5699, 0.6527, 0.1146], ["Ti", 0.381, 0.7248, 0.8199], ["Ti", 0.6398, 0.855, 0.8588], ["O", 0.2169, 0.3073, 0.5182], ["O", 0.3594, 0.8155, 0.9524], ["O", 0.8305, 0.4122, 0.5713], ["N", 0.8137, 0.3157, 0.3435], ["Ti", 0.1981, 0.4014, 0.3921], ["Ti", 0.0913, 0.575, 0.8253], ["O", 0.9614, 0.1511, 0.1806], ["O", 0.6083, 0.4442, 0.6557], ["N", 0.1487, 0.9786, 0.8265], ["O", 0.7153, 0.2253, 0.5699], ["Sn", 0.1478, 0.7211, 0.1151], ["O", 0.3652, 0.4016, 0.7152], ["O", 0.9488, 0.5183, 0.8717], ["O", 0.7826, 0.8358, 0.7718], ["O", 0.4117, 0.0278, 0.0112], ["O", 0.8548, 0.3189, 0.765], ["O", 0.408, 0.7929, 0.2139], ["N", 0.7733, 0.6477, 0.9913], ["O", 0.0782, 0.3167, 0.3166], ["O", 0.6064, 0.9837, 0.3818], ["Sn", 0.4689, 0.1396, 0.3571], ["O", 0.9002, 0.0226, 0.9027], ["O", 0.9172, 0.1057, 0.6958], ["Sn", 0.7016, 0.2789, 0.1901], ["Ti", 0.3653, 0.653, 0.3091], ["Sn", 0.8879, 0.7268, 0.3051], ["N", 0.4803, 0.5651, 0.8859], ["O", 0.1667, 0.8854, 0.0862], ["O", 0.8571, 0.9374, 0.3849], ["O", 0.5293, 0.7988, 0.7804], ["O", 0.9916, 0.2344, 0.9398], ["O", 0.0505, 0.7159, 0.7721], ["Sn", 0.3604, 0.7764, 0.5669], ["Ti", 0.4531, 0.3826, 0.2115], ["Sn", 0.1194, 0.1685, 0.5468], ["Ti", 0.207, 0.3727, 0.7333], ["O", 0.3161, 0.3615, 0.2997], ["N", 0.1929, 0.4058, 0.8892], ["O", 0.9698, 0.7081, 0.1474], ["O", 0.1309, 0.2213, 0.716], ["N", 0.7111, 0.425, 0.8808], ["N", 0.4737, 0.1534, 0.7488], ["O", 0.5899, 0.8419, 0.0113], ["O", 0.6712, 0.0082, 0.8431], ["O", 0.3193, 0.6308, 0.0891], ["Sn", 0.3959, 0.1913, 0.0534], ["Sn", 0.6302, 0.5291, 0.9928], ["Sn", 0.8267, 0.7398, 0.62], ["Ti", 0.9631, 0.2168, 0.3228], ["N", 0.4679, 0.1938, 0.8333], ["O", 0.0555, 0.5142, 0.4163], ["O", 0.0367, 0.7939, 0.3638], ["O", 0.058, 0.0886, 0.3926], ["N", 0.6254, 0.4384, 0.1568], ["O", 0.3024, 0.8282, 0.7287], ["Sn", 0.8812, 0.4802, 0.4163], ["Sn", 0.0378, 0.1131, 0.8274], ["O", 0.2576, 0.6285, 0.8486], ["O", 0.1322, 0.9964, 0.5787], ["Sn", 0.3256, 0.5021, 0.9621], ["O", 0.7157, 0.9999, 0.6194], ["Ti", 0.4452, 0.7513, 0.0784], ["Ti", 0.681, 0.3461, 0.4672], ["O", 0.9679, 0.2434, 0.5091], ["O", 0.8888, 0.6565, 0.4749], ["O", 0.8402, 0.5616, 0.2662], ["O", 0.8898, 0.4293, 0.063]]}, "structure_after_r2scan": {"lattice_angstrom": [[11.568, -0.049, -0.113], [-0.049, 11.5, -0.142], [-0.113, -0.142, 11.617]], "sites_fractional": [["Ti", 0.8638, 0.2326, 0.6035], ["Sn", 0.8573, 0.087, 0.0633], ["Ti", 0.7617, 0.4491, 0.718], ["O", 0.7862, 0.5992, 0.7078], ["Sn", 0.1215, 0.8417, 0.6995], ["O", 0.2068, 0.6953, 0.2781], ["Sn", 0.008, 0.9273, 0.4653], ["Ti", 0.4782, 0.5009, 0.7151], ["O", 0.0922, 0.4905, 0.6951], ["N", 0.7094, 0.7584, 0.2577], ["O", 0.0878, 0.6034, 0.0163], ["Ti", 0.8572, 0.3428, 0.9193], ["O", 0.4287, 0.6488, 0.6723], ["O", 0.9584, 0.8372, 0.6051], ["O", 0.6727, 0.789, 0.5419], ["O", 0.2711, 0.5599, 0.4147], ["O", 0.8102, 0.1042, 0.2639], ["N", 0.1891, 0.7487, 0.5507], ["Sn", 0.6505, 0.5833, 0.2643], ["Ti", 0.1385, 0.658, 0.425], ["Sn", 0.1084, 0.2845, 0.0725], ["Sn", 0.2398, 0.9708, 0.964], ["O", 0.4773, 0.5399, 0.2797], ["O", 0.4416, 0.7157, 0.4345], ["Ti", 0.7443, 0.9711, 0.2928], ["N", 0.3986, 0.37, 0.0656], ["O", 0.7911, 0.9359, 0.1252], ["Sn", 0.7099, 0.782, 0.0811], ["Ti", 0.7757, 0.9899, 0.7778], ["O", 0.6895, 0.4958, 0.4103], ["O", 0.5476, 0.3049, 0.3898], ["Ti", 0.6087, 0.9291, 0.5335], ["N", 0.4897, 0.1973, 0.1952], ["N", 0.7723, 0.2333, 0.0265], ["O", 0.2264, 0.1376, 0.0372], ["O", 0.4583, 0.9204, 0.5693], ["Ti", 0.9209, 0.577, 0.0397], ["O", 0.5609, 0.6586, 0.0899], ["Ti", 0.3839, 0.7267, 0.8201], ["Ti", 0.5288, 0.9356, 0.9191], ["O", 0.2076, 0.3546, 0.5347], ["O", 0.3608, 0.8362, 0.9633], ["O", 0.8296, 0.4033, 0.5613], ["N", 0.8496, 0.319, 0.3301], ["Ti", 0.1977, 0.4041, 0.3946], ["Ti", 0.0908, 0.5662, 0.8383], ["O", 0.9933, 0.1629, 0.1517], ["O", 0.6087, 0.428, 0.6373], ["N", 0.1331, 0.9741, 0.8275], ["O", 0.7203, 0.2165, 0.5406], ["Sn", 0.1414, 0.7283, 0.1239], ["O", 0.3588, 0.4109, 0.7027], ["O", 0.9457, 0.5038, 0.891], ["O", 0.7962, 0.841, 0.7652], ["O", 0.4079, 0.053, 0.9407], ["O", 0.8654, 0.3182, 0.7513], ["O", 0.408, 0.7938, 0.2314], ["N", 0.7742, 0.6407, 0.0016], ["O", 0.0971, 0.2931, 0.3218], ["O", 0.6173, 0.0008, 0.3825], ["Sn", 0.4634, 0.1348, 0.3605], ["O", 0.8956, 0.0282, 0.9055], ["O", 0.8948, 0.0951, 0.6957], ["Sn", 0.7731, 0.3342, 0.1731], ["Ti", 0.3691, 0.6505, 0.316], ["Sn", 0.8792, 0.7297, 0.3079], ["N", 0.4823, 0.543, 0.8776], ["O", 0.1688, 0.8904, 0.094], ["O", 0.8464, 0.9038, 0.3926], ["O", 0.5318, 0.8045, 0.8347], ["O", 0.0016, 0.2414, 0.9256], ["O", 0.0581, 0.7113, 0.7891], ["Sn", 0.3619, 0.7786, 0.5706], ["Ti", 0.4592, 0.3679, 0.2237], ["Sn", 0.172, 0.1571, 0.5317], ["Ti", 0.1934, 0.3759, 0.7201], ["O", 0.3268, 0.3613, 0.3077], ["N", 0.1963, 0.4167, 0.8765], ["O", 0.9656, 0.7183, 0.1505], ["O", 0.1309, 0.2192, 0.7093], ["N", 0.7175, 0.4176, 0.8705], ["N", 0.4894, 0.1775, 0.6804], ["O", 0.5656, 0.8796, 0.0625], ["O", 0.6576, 0.0122, 0.8842], ["O", 0.3186, 0.6327, 0.0897], ["Sn", 0.3938, 0.1938, 0.0494], ["Sn", 0.6301, 0.522, 0.9836], ["Sn", 0.8163, 0.7389, 0.6207], ["Ti", 0.9743, 0.1943, 0.3203], ["N", 0.5004, 0.2053, 0.7714], ["O", 0.055, 0.5149, 0.411], ["O", 0.0357, 0.7824, 0.3691], ["O", 0.0414, 0.0525, 0.3602], ["N", 0.6344, 0.4415, 0.1494], ["O", 0.3059, 0.8327, 0.7351], ["Sn", 0.8796, 0.479, 0.4119], ["Sn", 0.0296, 0.1131, 0.8097], ["O", 0.2629, 0.6363, 0.8616], ["O", 0.1193, 0.9839, 0.5871], ["Sn", 0.3284, 0.4974, 0.9643], ["O", 0.6846, 0.0083, 0.6454], ["Ti", 0.432, 0.7553, 0.0911], ["Ti", 0.6581, 0.356, 0.4888], ["O", 0.9786, 0.2097, 0.5036], ["O", 0.8687, 0.6516, 0.471], ["O", 0.8449, 0.5605, 0.2572], ["O", 0.8951, 0.4217, 0.0749]]}, "run_times": ["r²SCAN and HSE06 on the channel's crystal in our DFT code (4 atoms): 11 s on 16 vCPUs (Intel Xeon).", "melt, quench and vibrations of the glass with PET-MAD, 6 runs (107 atoms): 877 to 2,845 s each on 4 vCPUs (AMD EPYC, Intel Xeon).", "r²SCAN relaxation of the glass in our DFT code, 6 runs (107 atoms): 274 to 1,668 s each on 16 vCPUs (AMD EPYC, Intel Xeon).", "levels of the glass in our DFT code, once with HSE06 and twice with dielectric-dependent PBE0, 6 runs (107 atoms): 598 to 853 s each on 16 vCPUs (Intel Xeon).", "melt and quench of the insulator on the channel with PET-MAD, 10 runs (289 atoms): 1,271 to 1,899 s each on 16 vCPUs (AMD EPYC).", "r²SCAN relaxation of the stack in our DFT code, 10 runs (379 atoms): 464 to 1,783 s each on 16 vCPUs (AMD EPYC, Intel Xeon)."]}